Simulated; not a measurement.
{"formula": "V2AlC", "space_group": "P6_3/mmc", "property": "phonon spectrum", "method": {"name": "harmonic phonons by finite displacements in r²SCAN", "program": "The DFT code for the forces and phonopy 4.13 for the interpolation, with our own scripts for the force constants and sums", "known_error": "In our tests on crystals that r²SCAN makes metals without moments, the entropy at 298 K was typically 2% from the measured one and at worst 13% too low (13 crystals), the highest optical frequency at Γ, without any longitudinal shift, typically 4% and at worst 14% (14), and the zone's boundary wasn't tested."}, "notes": ["The force constants are from frozen waves at 8 distinct wavevectors, on a superlattice that is at least 9 Å across.", "The electrons are smeared by 0.15 eV, which weakens any anomaly that comes from the Fermi surface.", "On a superlattice under 10 Å across the displacements may be off by 5% or more, since it has few of the long waves on which they rest.", "The sums over the modes are given whether or not the crystal survives to each temperature, and leave out anharmonicity, thermal expansion and the electrons' part.", "The k-points can move a metal's low modes far: in our tests a denser mesh raised one by half in one metal, and made a large imaginary one real in another.", "An instability that the Fermi surface causes between the calculated wavevectors could be missed, as could a weak one to a uniform strain.", "The Debye temperature is that of a Debye spectrum with the same mean frequency, and can lie far from the usual one, which rests on the sound waves.", "The dispersion's lines are in the reciprocal axes of the conventional cell, and run from Γ up to the wave that doubles the primitive cell. A point with * is interpolated, which is least sure for the lowest branches, and can make a real mode imaginary. On a superlattice under 10 Å across, a low mode with * can be off by half or more, as one was in our test of HfVGe."], "values": {"has_imaginary_modes": false, "highest_frequency_cm-1": 726, "optical_frequencies_at_gamma_cm-1": [112, 112, 162, 162, 168, 199, 199, 256, 256, 257, 257, 268, 358, 359, 390, 661, 662, 699, 699, 700, 700], "frequencies_at_zone_boundary_cm-1": {"A": [70, 70, 70, 70, 103, 103, 185, 185, 185, 185, 256, 256, 256, 256, 312, 312, 382, 382, 662, 662, 699, 699, 699, 699], "M": [198, 200, 241, 252, 257, 258, 264, 271, 272, 290, 304, 304, 326, 347, 352, 369, 385, 396, 640, 640, 702, 704, 724, 726], "L": [199, 199, 246, 246, 257, 257, 272, 272, 273, 273, 311, 311, 330, 330, 363, 363, 391, 391, 640, 640, 703, 703, 725, 725]}, "dispersion_cm-1": {"(ζ, 0, 0)": {"ζ = 0": [0, 0, 0, 112, 112, 162, 162, 168, 199, 199, 256, 256, 257, 257, 268, 358, 359, 390, 661, 662, 699, 699, 700, 700], "ζ = 1/8*": [80, 90, 131, 136, 140, 154, 172, 205, 221, 226, 253, 261, 263, 269, 286, 358, 359, 385, 663, 664, 693, 693, 694, 694], "ζ = 1/4*": [147, 158, 172, 185, 189, 221, 224, 242, 260, 265, 269, 273, 283, 301, 325, 358, 367, 370, 660, 661, 686, 688, 694, 694], "ζ = 3/8*": [185, 199, 212, 228, 230, 250, 264, 269, 275, 279, 287, 295, 334, 342, 342, 348, 380, 381, 648, 649, 694, 696, 712, 713], "ζ = 1/2": [198, 200, 241, 252, 257, 258, 264, 271, 272, 290, 304, 304, 326, 347, 352, 369, 385, 396, 640, 640, 702, 704, 724, 726]}, "(ζ, ζ, 0)": {"ζ = 0": [0, 0, 0, 112, 112, 162, 162, 168, 199, 199, 256, 256, 257, 257, 268, 358, 359, 390, 661, 662, 699, 699, 700, 700], "ζ = 1/6": [158, 189, 191, 204, 217, 227, 240, 251, 263, 268, 279, 288, 294, 307, 334, 357, 362, 369, 659, 660, 687, 689, 697, 697], "ζ = 1/4*": [204, 231, 250, 250, 256, 261, 274, 281, 284, 287, 311, 313, 335, 335, 341, 358, 360, 371, 652, 653, 700, 702, 714, 715], "ζ = 1/3": [235, 235, 262, 262, 267, 275, 293, 293, 301, 305, 305, 312, 350, 350, 351, 351, 355, 355, 653, 654, 713, 713, 715, 715], "ζ = 1/2": [198, 200, 241, 252, 257, 258, 264, 271, 272, 290, 304, 304, 326, 347, 352, 369, 385, 396, 640, 640, 702, 704, 724, 726]}, "(0, 0, ζ)": {"ζ = 0": [0, 0, 0, 112, 112, 162, 162, 168, 199, 199, 256, 256, 257, 257, 268, 358, 359, 390, 661, 662, 699, 699, 700, 700], "ζ = 1/8*": [18, 18, 26, 108, 108, 162, 165, 165, 198, 198, 256, 256, 257, 257, 272, 349, 366, 390, 661, 662, 699, 699, 699, 699], "ζ = 1/4*": [36, 36, 53, 98, 98, 147, 171, 171, 195, 195, 256, 256, 257, 257, 283, 338, 373, 388, 661, 662, 699, 699, 699, 699], "ζ = 3/8*": [53, 53, 79, 85, 85, 127, 178, 178, 191, 191, 256, 256, 257, 257, 297, 325, 378, 386, 661, 662, 699, 699, 699, 699], "ζ = 1/2": [70, 70, 70, 70, 103, 103, 185, 185, 185, 185, 256, 256, 256, 256, 312, 312, 382, 382, 662, 662, 699, 699, 699, 699]}}, "density_of_states": {"bin_width_cm-1": 40, "percent_of_modes": [0, 0, 1, 3, 6, 11, 21, 12, 12, 9, 0, 0, 0, 0, 0, 0, 8, 15, 1]}, "mean_frequency_cm-1": 377, "mean_frequency_by_element_cm-1": {"V": 290, "Al": 276, "C": 653}, "debye_temperature_of_the_mean_frequency_K": 723, "widest_gap_cm-1": 243, "branch_groups": [{"branches": 18, "range_cm-1": [0, 396], "kinetic_energy_percent": {"V": 64, "Al": 33}}, {"branches": 2, "range_cm-1": [639, 664], "kinetic_energy_percent": {"C": 90, "V": 10}}, {"branches": 4, "range_cm-1": [686, 726], "kinetic_energy_percent": {"C": 94}}], "zero_point_energy_meV_per_atom": 70.1, "vibrational_free_energy_meV_per_atom": {"50 K": 70, "100 K": 69, "200 K": 63, "298 K": 50, "600 K": -27, "1000 K": -184}, "vibrational_entropy_J_per_K_mol_atoms": {"50 K": 0.3, "100 K": 2.5, "200 K": 9.8, "298 K": 16.5, "600 K": 31.4, "1000 K": 43.5}, "isochoric_heat_capacity_J_per_K_mol_atoms": {"50 K": 1.0, "100 K": 6.3, "200 K": 14.7, "298 K": 18.8, "600 K": 23.0, "1000 K": 24.2}, "isochoric_specific_heat_at_298_K_J_per_g_K": 0.534, "mean_on_site_force_constant_N_per_m": {"V": 282, "Al": 128, "C": 312}, "rms_displacement_along_one_axis_at_298_K_Å": {"V": 0.053, "Al": 0.071, "C": 0.059}, "rms_displacement_along_one_axis_at_0_K_Å": {"V": 0.036, "Al": 0.049, "C": 0.049}, "rms_displacement_by_axis_at_298_K_Å": {"V": {"c": 0.052, "perpendicular to c": 0.053}, "Al": {"c": 0.061, "perpendicular to c": 0.075}, "C": {"c": 0.063, "perpendicular to c": 0.057}}}, "measured": ["Measured: Debye temperature 696 K (polycrystal, from elastic constants, ultrasonic speeds of sound).", "Measured: Debye temperature 681 K (211 MAX phase, calorimetric).", "Measured: Debye temperature 658 K (polycrystal, calorimetric, low-temperature heat capacity)."], "structure": {"cell": {"a": 2.885, "c": 13.117}, "sites": [["V", "4f", "1/3", "2/3", 0.5856], ["Al", "2c", "1/3", "2/3", 0.25], ["C", "2a", 0, 0, 0]], "relaxed_in": "r²SCAN", "starting_structure": "a calculated one from the Materials Project"}, "ground_state": {"method": "r²SCAN", "program": "dft", "energy_above_hull_meV_per_atom": 0, "magnetic_order": "none"}, "notes_on_the_results": {"notes": ["The zone's boundary is listed only where a wave doubles the cell. The softest mode there has 75% of its kinetic energy on V and 17% on Al, and moves the atoms mostly perpendicular to c."]}, "run_times": {"this_property": ["r²SCAN single point (8 atoms, 1,200 k-points): 15 s on 4 vCPUs (Intel Xeon).", "r²SCAN single point, 30 runs: from 17 s (8 atoms, 1,200 k-points) to 6.9 min (48 atoms, 200 k-points) on 16 vCPUs, summing to 49 min.", "phonopy, phonon spectrum and thermal properties from given force constants (8 atoms): 1 s on 4 vCPUs (AMD EPYC).", "phonopy, phonon density of states from given force constants (8 atoms): 1 s on 4 vCPUs (AMD EPYC).", "phonopy, phonon dispersion from given force constants (8 atoms): 1 s on 4 vCPUs (AMD EPYC).", "Together these used 13 vCPU-hours."]}}